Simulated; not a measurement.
{"formula": "SrYCu2", "space_group": "Amm2", "property": "plasma frequency and Fermi velocity", "method": {"name": "r²SCAN", "program": "The DFT code and BoltzTraP2 26.3.1", "known_error": "In our tests on 28 metals, its plasma frequencies missed the measured ones by 13% in the median and were mostly too high, most of all in the magnets Fe and FeSn, at 1.7 and 2.6 times the measured."}, "notes": ["BoltzTraP2 interpolated the bands from 342 irreducible k-points. The sums over the Fermi surface are at 300 K, without spin–orbit coupling. The plasma frequency is Drude's, unscreened. All electrons are taken to have one mean free path λ, which isn't calculated. Correlations that make electrons heavier are left out."], "values": {"plasma_frequency_eV": 3.43, "rms_fermi_velocity_1e5_m_per_s": 3.93, "resistivity_times_mean_free_path_1e-16_ohm_m2": 17.8, "lowest_plasma_frequency_eV": 3.21, "highest_plasma_frequency_eV": 3.7, "resistivity_times_mean_free_path_along_best_axis_1e-16_ohm_m2": 16.3, "resistivity_times_mean_free_path_along_worst_axis_1e-16_ohm_m2": 19.3}, "structure": {"cell": {"a": 4.212, "b": 3.948, "c": 12.134}, "sites": [["Sr", "2a", 0, 0, 0], ["Y", "2b", 0.5, 0, 0.2739], ["Cu", "2a", 0, 0, 0.7152], ["Cu", "2b", 0.5, 0, 0.6026]], "relaxed_in": "r²SCAN", "starting_structure": "a calculated one from the Alexandria database"}, "ground_state": {"method": "r²SCAN", "program": "dft", "energy_above_hull_meV_per_atom": 131, "magnetic_order": "none"}, "notes_on_the_results": {"notes": ["The plasma frequency is 3.70 eV along a, 3.38 along b and 3.21 along c, with a root mean square of 3.43. On their own k-mesh, these sums have 0.74 states per eV and atom at the Fermi level.", "The resistivity times λ is 16.3 × 10⁻¹⁶ Ω m² along a, 18.0 along c and 19.3 along b, with a harmonic mean of 17.8."]}, "run_times": {"this_property": ["r²SCAN single point with band energies, 3 runs (4 atoms, 480 k-points): from 43 s (bands at 136 k-points) to 77 s (bands at 320 k-points) on 4 vCPUs (Intel Xeon), summing to 2.9 min.", "BoltzTraP2, band interpolation and Boltzmann transport, 2 runs (4 atoms, 4 bands): 5 s (136 irreducible k-points) and 6 s (342 irreducible k-points) on 4 vCPUs (AMD EPYC).", "Together these used 12 vCPU-minutes."]}}